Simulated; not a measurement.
{"formula": "HfMo2O8", "space_group": "C2/c", "property": "point defect", "of": {"defect": "Cl on O's site", "site": ["O", "8f", 0.1333, 0.4629, 0.6639]}, "method": {"name": "HSE06 supercell at one k-point, with the atoms held where r²SCAN left them after a search in PBEsol, and corrected for its size", "program": "VASP 6.6.1, with our DFT code for the band gap and the permittivities, and pydefect 0.10.1 for the correction", "known_error": "Twenty donors' levels were 0.13 eV from measured ones on average, but the eight deeper than 0.1 eV were 0.3 off and the worst 1.2."}, "notes": ["VASP then ran HSE06 on three of the defect's structures and on the perfect cell, with the atoms held. Those are the states that were stable in r²SCAN or might become so, and the hybrid hasn't tested any other charge. The valence-band top is the perfect cell's highest level, moved by r²SCAN's step from its k-point to the true top, and the gap of 4.4 eV is HSE06's by our DFT code. These values leave out spin–orbit coupling, which hardly changes the ground state's gap.", "Only the nearest neighbours are listed, so longer bonds may be left out.", "In such a compound of Mo, HSE06's gap may be too wide as well as too narrow, and the levels' depths err with it.", "The remaining notes are on the crystal's structure and ground state.", "In a wide-gap oxide of Ti, V, Nb, Ta, Mo or W, the gap in r²SCAN is typically 0 to 15% below the measured edge of absorption, by our tests."], "caution": "Some of these results are doubtful; see the notes after them.", "structure": {"cell": {"a": 11.453, "b": 7.882, "c": 7.444, "beta": 122.28}, "sites": [["Hf", "4e", 0, 0.0192, 0.25], ["Mo", "8f", 0.2179, 0.278, 0.7577], ["O", "8f", 0.0931, 0.1127, 0.58], ["O", "8f", 0.1333, 0.4629, 0.6639], ["O", "8f", 0.1451, 0.2034, 0.2873], ["O", "8f", 0.1534, 0.1644, 0.9381]], "relaxed_in": "r²SCAN", "starting_structure": "a calculated one from the Materials Project"}, "values": {"host_band_gap_eV": 4.38, "stable_charges": [1, 0], "further_charges_may_be_stable": true, "transition_levels": [{"charges": "+1/0", "above_valence_band_eV": 2.73, "below_conduction_band_eV": 1.64}]}, "ground_state": {"method": "r²SCAN", "program": "our DFT code", "energy_above_hull_meV_per_atom": 0, "magnetic_order": "none"}, "notes_on_the_results": {"notes": ["Charges from +1 to −1 were calculated, in a supercell of 88 atoms whose images lie 10.8 Å apart. There, at one mean-value k-point, away from Γ, VASP relaxed ten defect structures with PBEsol, and then, with r²SCAN, the best at each charge that the defect held. A relaxation stops, often at its first step in the second functional, once it is predicted to gain under 4 meV more in the first or 8 meV in the second, and that gain is counted. One that runs out of steps may have up to 50 meV left. The size correction (after Kumagai and Oba) uses a static permittivity of 10.8 to 15.3 by axis. Of three sites it is on the one that is lowest at a charge of +1, by 1.19 and 1.51 eV in PBEsol. Its other charges were started only there, and on another site its levels may differ. Of the four sites that O has, only three were calculated.", "A charge of −1 isn't counted, since its last carriers may belong to the host, and stay near the defect only in so small a cell. But it may be a real state of the defect.", "As the Fermi level rises through the gap, the defect's charge seems to go from +1 to 0, then −1. (+1/0) lies 2.73 eV above the valence-band top and 1.64 eV below the conduction-band bottom. (0/−1) isn't settled, and came out 4.18 eV above the valence-band top and 0.19 eV below the conduction-band bottom.", "Counting from the valence-band top, the study from r²SCAN's energies, in the same gap, has (+1/0) at 2.87 eV.", "At a charge of +1, it has 1 Mo at 2.24 Å, where O had 1 Mo at 1.68 Å, and lies 0.3 Å off the site. At a charge of 0, with one unpaired electron and 80% of the atoms' spin on one Mo, it has 1 Mo at 2.33 Å and 1 O at 2.80 Å, where O had 1 Mo at 1.68 Å and 1 O at 2.77 Å. At a charge of −1, it has 2 Mo at 2.43 to 2.89 Å and 3 O at 2.83 to 2.94 Å, where O had 2 Mo at 1.68 to 2.89 Å and 3 O at 2.77 to 2.81 Å, and one Mo atom has moved 0.8 Å away from the defect's site.", "At a charge of −1, HSE06 leaves a force of 0.7 eV/Å, net of any in the perfect cell, on an atom, so that state might gain up to some tenths of an eV by relaxing.", "At a charge of −1 the extra electrons spread widely from each of the search's usual starting structures that settled in PBEsol, whose conduction band lies too low. So three distorted starting structures were relaxed again at a k-point where that band lies 0.14 eV higher. None gave a settled structure with those electrons localised in the gap. A DX centre isn't ruled out.", "Another form of this crystal is 3 meV per atom lower, so this one may be unstable to a distortion that this supercell can't hold."]}, "run_times": {"this_property": ["Our DFT code, r²SCAN single point (22 atoms, 36 k-points): 14 s on 4 vCPUs (AMD EPYC).", "Our DFT code, HSE06 single point with band energies (22 atoms, 3×3×3 k-mesh, bands at 3 k-points): 88 s on 16 vCPUs (AMD EPYC).", "Our DFT code, r²SCAN single point with band energies (22 atoms, 75 k-points, bands at 4 k-points): 17 s on 4 vCPUs (AMD EPYC).", "Our DFT code, r²SCAN DFPT Γ-point phonons, permittivity and Born charges with their ground state (22 atoms, 36 k-points, further k-points of its own for the field's response): 57 s on 16 vCPUs (AMD EPYC).", "pydefect, finite-size charge corrections, 11 runs: 2 to 4 s each on 4 vCPUs (AMD EPYC), summing to 34 s.", "Its runs, timed or not, include those on the perfect crystal, and the semilocal search for the defect's structures."]}}